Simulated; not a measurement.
{"formula": "Ta3PtN", "space_group": "P2_1/m", "property": "plasma frequency and Fermi velocity", "method": {"name": "r²SCAN", "program": "The DFT code and BoltzTraP2 26.3.1", "known_error": "In our tests on 28 metals, its plasma frequencies missed the measured ones by 13% in the median and were mostly too high, most of all in the magnets Fe and FeSn, at 1.7 and 2.6 times the measured."}, "notes": ["BoltzTraP2 interpolated the bands from 2806 irreducible k-points. The sums over the Fermi surface are at 300 K, without spin–orbit coupling. The plasma frequency is Drude's, unscreened. All electrons are taken to have one mean free path λ, which isn't calculated. Correlations that make electrons heavier are left out."], "values": {"plasma_frequency_eV": 3.45, "rms_fermi_velocity_1e5_m_per_s": 3.52, "resistivity_times_mean_free_path_1e-16_ohm_m2": 15.5, "lowest_plasma_frequency_eV": 2.41, "highest_plasma_frequency_eV": 4.21, "resistivity_times_mean_free_path_along_best_axis_1e-16_ohm_m2": 11.3, "resistivity_times_mean_free_path_along_worst_axis_1e-16_ohm_m2": 28.8}, "structure": {"cell": {"a": 5.967, "b": 3.071, "c": 7.958, "beta": 90.52}, "sites": [["Ta", "2e", 0.1342, 0.25, 0.1305], ["Ta", "2e", 0.6387, 0.25, 0.1482], ["Ta", "2e", 0.6472, 0.25, 0.5955], ["Pt", "2e", 0.1166, 0.25, 0.6309], ["N", "2e", 0.6156, 0.25, 0.8688]], "relaxed_in": "r²SCAN", "starting_structure": "a calculated one from the Alexandria database"}, "ground_state": {"method": "r²SCAN", "program": "dft", "energy_above_hull_meV_per_atom": 96, "magnetic_order": "none"}, "notes_on_the_results": {"notes": ["The plasma frequency is 4.21 eV along b, 3.50 at 6° from the normal to the bc plane and 2.41 at 6° from c, with a root mean square of 3.45. On their own k-mesh, these sums have 0.54 states per eV and atom at the Fermi level.", "The resistivity times λ is 11.3 × 10⁻¹⁶ Ω m² along b, 14.1 at 8° from the normal to the bc plane and 28.8 at 8° from c, with a harmonic mean of 15.5."]}, "run_times": {"this_property": ["r²SCAN single point with band energies, 8 runs (10 atoms, 300 k-points): from 11 s (bands at 143 k-points) to 46 s (bands at 1,403 k-points) on 16 vCPUs, summing to 2.9 min.", "BoltzTraP2, band interpolation and Boltzmann transport, 4 runs (10 atoms, 5 bands): from 3 s (376 irreducible k-points) to 45 s (2,806 irreducible k-points) on 4 vCPUs (AMD EPYC), summing to 59 s.", "Together these used 50 vCPU-minutes."]}}